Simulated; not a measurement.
{"formula": "C6H16Cl2P2Sn", "space_group": "P-1", "property": "electric field gradients and quadrupole couplings", "method": {"name": "r²SCAN+rVV10", "program": "dft", "known_error": "In our tests on 74 crystals, 83 quadrupole couplings of various elements lay typically 10% from the measured ones, and within 25% four times in five, though small ones can be far off."}, "notes": ["The gradients are for atoms at rest. Vzz is the tensor's principal value of largest size. A coupling is the size of eQVzz/h, for the isotope's tabulated quadrupole moment Q (Stone, IAEA, INDC(NDS)-0833, 2021). A site's number counts its element's sites in the structure's order.", "Spin–orbit coupling is left out, which can move the gradients at and beside Sn. In our tests it moved some heavy elements' by next to nothing, and Bi's in Bi₂Se₃ by over half.", "Our tests had no ²H. Where water or a CH₃, NH₃ or NH₄ group turns, a measured coupling is an average, and can be far smaller.", "The remaining notes are on the crystal's structure and ground state.", "In a crystal of molecules, the gap in r²SCAN+rVV10 was typically 35 to 45% narrower than by G₀W₀ in our tests."], "caution": "Some of these results are doubtful; see the notes after them.", "structure": {"cell": {"a": 7.326, "b": 7.757, "c": 11.011, "alpha": 74.75, "beta": 80.12, "gamma": 76.86}, "sites": [["Sn", "2i", 0.0157, 0.0495, 0.278], ["C", "2i", 0.0234, 0.4561, 0.7158], ["C", "2i", 0.2597, 0.6389, 0.5083], ["C", "2i", 0.2932, 0.7684, 1.0001], ["C", "2i", 0.3662, 0.5463, 0.7609], ["C", "2i", 0.4311, 0.0558, 0.8082], ["C", "2i", 0.4672, 0.699, 0.7595], ["P", "2i", 0.1618, 0.6332, 0.6715], ["P", "2i", 0.3059, 0.872, 0.8316], ["H", "2i", 0.0023, 0.5831, 0.1811], ["H", "2i", 0.0992, 0.3395, 0.6775], ["H", "2i", 0.1109, 0.4907, 0.3234], ["H", "2i", 0.1461, 0.6949, 0.4487], ["H", "2i", 0.2007, 0.8632, 0.0523], ["H", "2i", 0.2351, 0.6449, 0.02], ["H", "2i", 0.3126, 0.4824, 0.8576], ["H", "2i", 0.3234, 0.5004, 0.4991], ["H", "2i", 0.3454, 0.1562, 0.8585], ["H", "2i", 0.3633, 0.7276, 0.4799], ["H", "2i", 0.4352, 0.7372, 0.0285], ["H", "2i", 0.4101, 0.352, 0.1876], ["H", "2i", 0.4618, 0.4393, 0.7206], ["H", "2i", 0.434, 0.9977, 0.1533], ["H", "2i", 0.4541, 0.116, 0.7069], ["H", "2i", 0.4831, 0.2331, 0.337], ["Cl", "2i", 0.1453, 0.2733, 0.0621], ["Cl", "2i", 0.2257, 0.0976, 0.5209]], "relaxed_in": "r²SCAN+rVV10", "starting_structure": "a measured one from the Crystallography Open Database"}, "values": {"sites": {"Sn": {"Vzz_1e21_V_per_m2": -22.4, "asymmetry": 0.52}, "C1": {"Vzz_1e21_V_per_m2": 1.13, "asymmetry": 0.41}, "C2": {"Vzz_1e21_V_per_m2": 1.02, "asymmetry": 0.23}, "C3": {"Vzz_1e21_V_per_m2": 0.97, "asymmetry": 0.29}, "C4": {"Vzz_1e21_V_per_m2": -0.93, "asymmetry": 0.72}, "C5": {"Vzz_1e21_V_per_m2": 1.07, "asymmetry": 0.12}, "C6": {"Vzz_1e21_V_per_m2": -1.1, "asymmetry": 0.87}, "P1": {"Vzz_1e21_V_per_m2": -5.92, "asymmetry": 0.12}, "P2": {"Vzz_1e21_V_per_m2": -6.37, "asymmetry": 0.1}, "H1": {"Vzz_1e21_V_per_m2": 2.75, "asymmetry": 0.02, "isotope": "2H", "quadrupole_coupling_size_MHz": 0.19, "highest_NQR_line_MHz": 0.143}, "H2": {"Vzz_1e21_V_per_m2": 2.69, "asymmetry": 0.02, "isotope": "2H", "quadrupole_coupling_size_MHz": 0.186, "highest_NQR_line_MHz": 0.14}, "H3": {"Vzz_1e21_V_per_m2": 2.82, "asymmetry": 0.01, "isotope": "2H", "quadrupole_coupling_size_MHz": 0.195, "highest_NQR_line_MHz": 0.147}, "H4": {"Vzz_1e21_V_per_m2": 2.8, "asymmetry": 0.01, "isotope": "2H", "quadrupole_coupling_size_MHz": 0.193, "highest_NQR_line_MHz": 0.145}, "H5": {"Vzz_1e21_V_per_m2": 2.81, "asymmetry": 0.02, "isotope": "2H", "quadrupole_coupling_size_MHz": 0.194, "highest_NQR_line_MHz": 0.147}, "H6": {"Vzz_1e21_V_per_m2": 2.74, "asymmetry": 0.02, "isotope": "2H", "quadrupole_coupling_size_MHz": 0.19, "highest_NQR_line_MHz": 0.143}, "H7": {"Vzz_1e21_V_per_m2": 2.6, "asymmetry": 0.03, "isotope": "2H", "quadrupole_coupling_size_MHz": 0.18, "highest_NQR_line_MHz": 0.136}, "H8": {"Vzz_1e21_V_per_m2": 2.77, "asymmetry": 0.01, "isotope": "2H", "quadrupole_coupling_size_MHz": 0.192, "highest_NQR_line_MHz": 0.144}, "H9": {"Vzz_1e21_V_per_m2": 2.73, "asymmetry": 0.02, "isotope": "2H", "quadrupole_coupling_size_MHz": 0.189, "highest_NQR_line_MHz": 0.142}, "H10": {"Vzz_1e21_V_per_m2": 2.78, "asymmetry": 0.02, "isotope": "2H", "quadrupole_coupling_size_MHz": 0.192, "highest_NQR_line_MHz": 0.145}, "H11": {"Vzz_1e21_V_per_m2": 2.77, "asymmetry": 0.0, "isotope": "2H", "quadrupole_coupling_size_MHz": 0.191, "highest_NQR_line_MHz": 0.143}, "H12": {"Vzz_1e21_V_per_m2": 2.65, "asymmetry": 0.02, "isotope": "2H", "quadrupole_coupling_size_MHz": 0.183, "highest_NQR_line_MHz": 0.138}, "H13": {"Vzz_1e21_V_per_m2": 2.75, "asymmetry": 0.02, "isotope": "2H", "quadrupole_coupling_size_MHz": 0.19, "highest_NQR_line_MHz": 0.143}, "H14": {"Vzz_1e21_V_per_m2": 2.72, "asymmetry": 0.0, "isotope": "2H", "quadrupole_coupling_size_MHz": 0.188, "highest_NQR_line_MHz": 0.141}, "H15": {"Vzz_1e21_V_per_m2": 2.81, "asymmetry": 0.01, "isotope": "2H", "quadrupole_coupling_size_MHz": 0.194, "highest_NQR_line_MHz": 0.146}, "H16": {"Vzz_1e21_V_per_m2": 2.61, "asymmetry": 0.04, "isotope": "2H", "quadrupole_coupling_size_MHz": 0.18, "highest_NQR_line_MHz": 0.137}, "Cl1": {"Vzz_1e21_V_per_m2": 8.2, "asymmetry": 0.22, "Vzz_axis": "along its bonds to H and Sn", "isotope": "35Cl", "quadrupole_coupling_size_MHz": 16.2, "highest_NQR_line_MHz": 8.17}, "Cl2": {"Vzz_1e21_V_per_m2": 7.07, "asymmetry": 0.34, "Vzz_axis": "towards a neighbouring Sn", "isotope": "35Cl", "quadrupole_coupling_size_MHz": 14.0, "highest_NQR_line_MHz": 7.12}}}, "ground_state": {"method": "r²SCAN+rVV10", "program": "dft", "energy_above_hull_meV_per_atom": 18, "magnetic_order": "none"}, "notes_on_the_results": {"notes": ["By Löwdin's projections, Cl1's p orbital along the axis of Vzz holds 1.75 electrons, and the two across it 1.93 each on average; Cl2's p orbital along the axis of Vzz holds 1.77 electrons, and the two across it 1.92 each on average. These counts move charge from anions to cations, so they compare only between sites with like neighbours, and to about 0.03 electron. In our tests an imbalance of under 0.2 electron followed the gradient poorly.", "Where the asymmetry is near 1, Vzz's sign and axis say little."]}, "run_times": {"this_property": ["r²SCAN+rVV10 single point with electric field gradients (54 atoms, 75 k-points): 24 s on 16 vCPUs (Intel Xeon).", "r²SCAN+rVV10 single point (54 atoms, 75 k-points): 16 s on 16 vCPUs (AMD EPYC).", "Together these used 11 vCPU-minutes."]}}